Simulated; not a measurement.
{"formula": "MgHf2Cu2", "space_group": "P4/mbm", "property": "electric field gradients and quadrupole couplings", "method": {"name": "r²SCAN", "program": "dft", "known_error": "In our tests on 74 crystals, 83 quadrupole couplings of various elements lay typically 10% from the measured ones, and within 25% four times in five, though small ones can be far off."}, "notes": ["The gradients are for atoms at rest. Vzz is the tensor's principal value of largest size. A coupling is the size of eQVzz/h, for the isotope's tabulated quadrupole moment Q (Stone, IAEA, INDC(NDS)-0833, 2021).", "Spin–orbit coupling is left out, which can move the gradients at and beside Hf. In our tests it moved some heavy elements' by next to nothing, and Bi's in Bi₂Se₃ by over half."], "caution": "Some of these results are doubtful; see the notes after them.", "structure": {"cell": {"a": 7.17, "c": 3.409}, "sites": [["Mg", "2a", 0, 0, 0], ["Hf", "4h", 0.1673, 0.6673, 0.5], ["Cu", "4g", 0.3743, 0.8743, 0]], "relaxed_in": "r²SCAN", "starting_structure": "a calculated one from the Alexandria database"}, "values": {"sites": {"Mg": {"Vzz_1e21_V_per_m2": 1.23, "asymmetry": 0.0, "isotope": "25Mg", "quadrupole_coupling_size_MHz": 5.91, "highest_NQR_line_MHz": 1.77}, "Hf": {"Vzz_1e21_V_per_m2": 16.5, "asymmetry": 0.32, "isotope": "177Hf", "quadrupole_coupling_size_MHz": 1344, "highest_NQR_line_MHz": 285}, "Cu": {"Vzz_1e21_V_per_m2": -2.7, "asymmetry": 0.31, "Vzz_axis": "at right angles to c (towards a neighbouring Cu)", "isotope": "63Cu", "quadrupole_coupling_size_MHz": 14.4, "highest_NQR_line_MHz": 7.3}}}, "ground_state": {"method": "r²SCAN", "program": "dft", "energy_above_hull_meV_per_atom": 37, "magnetic_order": "none"}, "notes_on_the_results": {"notes": ["By Löwdin's projections, Cu's d orbitals hold 9.61 electrons, and dxy + dx²−y² − (dxz + dyz)/2 − dz² is +0.02, with z along the axis of Vzz. These counts move charge from anions to cations, so they compare only between sites with like neighbours, and to about 0.03 electron. A positive imbalance makes Vzz more positive, but uneven p orbitals, which aren't counted, often outweigh it.", "At Mg and Hf, a coarser mesh of k-points may change the gradient by up to a quarter, or by 0.04 × 10²¹ V/m² where it is small."]}, "run_times": {"this_property": ["r²SCAN single point with electric field gradients (10 atoms, 2,176 k-points): 37 s on 16 vCPUs (Intel Xeon).", "r²SCAN single point with electric field gradients (10 atoms, 1,078 k-points): 62 s on 4 vCPUs (Intel Xeon).", "r²SCAN single point (10 atoms, 500 k-points): 55 s on 4 vCPUs (Intel Xeon).", "Together these used 18 vCPU-minutes."]}}